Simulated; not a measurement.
{"formula": "C13H11N3O2", "space_group": "Cc", "property": "relaxed structure and formation energy", "method": {"name": "r²SCAN+rVV10", "program": "dft", "known_error": "On molecular and organic crystals with hydrogen in our tests, none with a Hubbard U, it put 14 formation energies 0.1 eV per atom below their measured enthalpies, and made volumes 5% too small, on average. Its competing phases and elements may have used any of our builds. Put on one zero, their energies agreed within 0.13 meV per atom in nine of ten, but about one magnetic run in fifty ended in another state."}, "notes": ["The hull is built from a list of measured and predicted phases of these elements, in the same method. Most of those were relaxed by a learned potential and then loosely by DFT, which in a few left the potential's cell as it was.", "The formation energy leaves out zero-point energy, which matters with so much hydrogen, and in our tests those of compounds rich in N–H bonds lay 0.06 to 0.19 eV per atom below their measured enthalpies.", "The cohesive energy is relative to free atoms, and not to free molecules.", "An organic compound can lie far above the hull and still keep, since its bonds change only over high barriers.", "The groups are judged by their atoms' distances, and leave out bonds to metals.", "A label such as C1 counts that element's sites, in the structure's order.", "The formation energy is relative to graphite, H₂ molecules, O₂ molecules and N₂ molecules.", "Our list of phases has no other structure of this formula, so none was compared."], "caution": "Some of these results are doubtful; see the notes after them.", "values": {"formation_energy_eV_per_atom": -0.012, "energy_above_hull_meV_per_atom": 339, "cohesive_energy_eV_per_atom": 5.05, "band_gap_eV": 1.62, "gap_is_direct": true, "least_direct_gap_eV": 1.62, "density_g_per_cm3": 1.47, "volume_Å3_per_atom": 9.4, "magnetic_order": "none", "covalent_groups_of_non_metals_per_formula_unit": {"C13H11N3O2": 1}, "dimensions_of_bonding": 0, "is_polar": true, "nearest_neighbours_Å": {"H–N": 1.03, "C–H": 1.08, "O–N": 1.24, "C–N": 1.29, "C–C": 1.37}, "neighbours": {"C1, C2, C3, C5, C6, C9, C11, C12 and C13": "1 H at 1.08 to 1.09 Å and 2 C at 1.37 to 1.41 Å (C–C–C 120 to 121°)", "C4": "1 H at 1.09 Å, 1 N at 1.29 Å and 1 C at 1.45 Å (N–C–C 119°)", "C7": "3 C (2 at 1.40 and 1 at 1.45 Å)", "C8 and C10": "1 N at 1.36 to 1.42 Å and 2 C at 1.40 to 1.41 Å", "H1, H2, H3, H4, H5, H6, H7, H8, H10 and H11": "1 C at 1.08 to 1.09 Å", "H9": "1 N at 1.03 Å, facing 1 O at 2.01 Å (N–H···O 172°)", "O1 and O2": "1 N at 1.24 to 1.25 Å", "N1": "2 O at 1.24 and 1.25 Å (122° apart) and 1 C at 1.42 Å", "N2": "1 H at 1.03 Å, 1 N at 1.34 Å and 1 C at 1.36 Å (N–N–C 120°)", "N3": "1 C at 1.29 Å and 1 N at 1.34 Å (C–N–N 118°)"}, "lowest_mixture_of_other_formulas": [{"formula": "C", "share_of_atoms": 0.431}, {"formula": "NH3·H2O", "space_group": "Pbca", "share_of_atoms": 0.241, "formation_energy_eV_per_atom": -0.675}, {"formula": "NH4CH2O2N", "space_group": "Ibam", "share_of_atoms": 0.19, "formation_energy_eV_per_atom": -0.731, "structure_is_from": "the Materials Project"}, {"formula": "NH3", "space_group": "P2_13", "share_of_atoms": 0.138, "formation_energy_eV_per_atom": -0.365, "structure_is_from": "the Materials Project"}], "energy_above_that_mixture_meV_per_atom": 339}, "structure": {"cell": {"a": 6.039, "b": 23.123, "c": 7.869, "beta": 97.03}, "sites": [["C", "4a", 0, -0.0004, 0], ["C", "4a", 0.016, 0.2136, 0.9729], ["C", "4a", 0.0653, 0.1195, 0.5469], ["C", "4a", 0.1016, 0.3106, 0.8614], ["C", "4a", 0.0775, 0.1572, 1.0136], ["C", "4a", 0.171, 0.027, 0.4307], ["C", "4a", 0.1611, 0.2506, 0.8981], ["C", "4a", 0.2079, 0.0869, 0.4549], ["C", "4a", 0.2833, 0.1361, 0.978], ["C", "4a", 0.3601, 0.4669, 0.0918], ["C", "4a", 0.3684, 0.2293, 0.8644], ["C", "4a", 0.3926, 0.4074, 0.1138], ["C", "4a", 0.4278, 0.1723, 0.9038], ["H", "4a", -0.0358, 0.1295, 0.0735], ["H", "4a", 0.0874, 0.3443, 0.3763], ["H", "4a", 0.0953, 0.1652, 0.5666], ["H", "4a", 0.2107, 0.3367, 0.7907], ["H", "4a", 0.281, 0.0024, 0.3589], ["H", "4a", 0.2819, 0.383, 0.1847], ["H", "4a", 0.3323, 0.0918, 1.0076], ["H", "4a", 0.3561, 0.2697, 0.4992], ["H", "4a", 0.4815, 0.087, 0.3196], ["H", "4a", 0.4831, 0.2576, 0.8081], ["H", "4a", 0.4698, 0.4547, 0.4828], ["O", "4a", 0.0682, 0.4648, 0.2518], ["O", "4a", 0.1707, 0.4518, 0.6604], ["N", "4a", 0.1898, 0.4946, 0.1709], ["N", "4a", 0.3834, 0.1117, 0.3892], ["N", "4a", 0.4285, 0.1678, 0.4184]], "relaxed_in": "r²SCAN+rVV10", "before_relaxation": {"source": "a measured one from the Crystallography Open Database", "space_group": "Cc", "cell": {"a": 6.074, "b": 23.338, "c": 8.527, "beta": 96.84}, "sites": [["C", "4a", 0, 0.0018, 0], ["C", "4a", 0.0497, 0.2216, 0.9648], ["C", "4a", 0.082, 0.1136, 0.5478], ["C", "4a", 0.1065, 0.3188, 0.8587], ["C", "4a", 0.1213, 0.1665, 0.9983], ["C", "4a", 0.1686, 0.0233, 0.4311], ["C", "4a", 0.1767, 0.2594, 0.8889], ["C", "4a", 0.2105, 0.0813, 0.4544], ["C", "4a", 0.3176, 0.1485, 0.9552], ["C", "4a", 0.3738, 0.4696, 0.0907], ["C", "4a", 0.3763, 0.2408, 0.848], ["C", "4a", 0.4127, 0.4121, 0.115], ["C", "4a", 0.4447, 0.1839, 0.8811], ["H", "4a", 0.035, 0.1416, 0.0505], ["H", "4a", 0.0785, 0.3291, 0.3515], ["H", "4a", 0.1112, 0.1524, 0.5642], ["H", "4a", 0.1869, 0.3425, 0.7988], ["H", "4a", 0.2539, 0.0018, 0.3693], ["H", "4a", 0.3254, 0.3908, 0.1761], ["H", "4a", 0.3646, 0.1111, 0.9773], ["H", "4a", 0.4141, 0.2664, 0.4936], ["H", "4a", 0.4636, 0.0824, 0.3296], ["H", "4a", 0.4662, 0.2656, 0.7986], ["H", "4a", 0.471, 0.4593, 0.4853], ["O", "4a", 0.0859, 0.4675, 0.2438], ["O", "4a", 0.1739, 0.4505, 0.6511], ["N", "4a", 0.1982, 0.4972, 0.1647], ["N", "4a", 0.3826, 0.1059, 0.384], ["N", "4a", 0.4342, 0.1618, 0.4146]]}}, "measured": ["Measured at 298 K: a = 6.074 Å, b = 23.338 Å, c = 8.527 Å and β = 96.84° (Acta Crystallographica E, 2006; COD 2211019). The relaxed volume is 9.1% smaller. In the measured cell, the relaxed fractional coordinates put the farthest atom 0.51 Å from its measured place."], "notes_on_the_results": {"notes": ["DFT reaches this structure both by itself and after a learned potential has taken the relaxation's first steps. No distortion of lower symmetry was looked for, except any that an order of spins or orbitals brings, so the crystal may be unstable against one.", "The crystal's relaxation moved far from the starting structure.", "Its volume ends 9% smaller and its cell's c ends 8% shorter than in the measured structure from which it began. The calculation leaves out thermal and zero-point expansion.", "The strongest bonds, judged by their lengths, form separate C₁₃H₁₁O₂N₃ groups, and the shortest contact between those is H–O at 2.01 Å. Between atoms other than H it is C–N at 3.01 Å.", "No moments survive from a start with parallel spins.", "The band gap is direct, at Γ.", "In our tests on crystals of molecules, so narrow a gap in r²SCAN+rVV10 was typically 25 to 40% narrower than HSE06's, which may itself be too narrow."]}, "run_times": {"relaxation_and_ground_state": ["The learned potential PET-MAD, first guess at the structure, which DFT may not use (58 atoms): 48 s on 4 vCPUs (AMD EPYC).", "r²SCAN+rVV10 single point, 2 runs (58 atoms, 20 k-points, spin-polarised): 28 to 45 s each on 16 vCPUs (Intel Xeon).", "r²SCAN+rVV10 relaxation, 5 runs (58 atoms): from 13 s (15 k-points, 2 steps) to 76 s (20 k-points, 15 steps) on 16 vCPUs, summing to 2.8 min.", "r²SCAN+rVV10 single point with band energies, 2 runs (58 atoms, 24 k-points): 14 s (bands at 5 k-points) and 46 s (bands at 64 k-points) on 16 vCPUs (Intel Xeon).", "Together these used 83 vCPU-minutes."]}}